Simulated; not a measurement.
{"formula": "Cs3Ca2PbI9", "space_group": "P-3m1", "property": "Bader charges", "method": {"name": "r²SCAN+rVV10, with Bader's analysis of the density", "program": "our DFT code", "known_error": "In our tests on over 100 crystals, our DFT code's and VASP's mean charges of an element differed by 0.01 e in the median, and by about 0.3 e at most, in perchlorates, where our DFT code's match a calculation with all the electrons."}, "notes": ["Sites are numbered by element in the order of the structure's list, and are given only where an element's atoms differ by 0.05 e or more.", "A Bader charge is not an oxidation state: in a salt it's usually smaller, and in an alloy it also counts how the atoms share the space.", "Our own script averages the atoms' charges, and gives any maximum of the density on a bond between two like atoms of a non-metal or metalloid to those atoms.", "The values leave out spin–orbit coupling.", "The remaining notes are on the crystal's structure and ground state.", "Without spin–orbit coupling, the gap in r²SCAN+rVV10 of a halide of Tl or Pb is typically about 10% too narrow.", "With spin–orbit coupling a gap in r²SCAN+rVV10 is usually too narrow, so it needn't be nearer the real one than the gap without."], "values": {"mean_charges_e": {"Cs": 0.88, "Ca": 1.51, "Pb": 1.04, "I": -0.74}, "charges_of_unlike_sites_e": {"I1": -0.79, "I2": -0.72}, "mean_basin_volumes_Å3": {"Cs": 46.2, "Ca": 14.0, "Pb": 25.0, "I": 56.1}}, "structure": {"cell": {"a": 8.724, "c": 10.689}, "sites": [["Cs", "1a", 0, 0, 0], ["Cs", "2d", "1/3", "2/3", 0.3359], ["Ca", "2d", "1/3", "2/3", 0.8388], ["Pb", "1b", 0, 0, 0.5], ["I", "3e", 0.5, 0, 0], ["I", "6i", 0.1694, 0.8306, 0.6705]], "relaxed_in": "r²SCAN+rVV10", "starting_structure": "a calculated one from the Alexandria database"}, "ground_state": {"method": "r²SCAN+rVV10", "program": "our DFT code", "energy_above_hull_meV_per_atom": 47, "magnetic_order": "none"}, "run_times": {"this_property": ["Our DFT code, r²SCAN+rVV10 single point with Bader charges (15 atoms, 72 k-points): 10 s on 16 vCPUs (AMD EPYC)."]}}